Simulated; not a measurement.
{"film": "amorphous SiBCN with 8% H", "guest": "Pt", "method": "Plane-wave PAW DFT in our DFT code, at Γ, in fixed periodic cells with one added atom of the guest. Many starts were proposed by a learned potential, and r²SCAN found every structure here, with a cutoff of 330 eV, coarse grids and a held total spin. Energies are single points at those structures, with a free spin and the program's search for lower electronic states, in r²SCAN, r²SCAN+rVV10 and PBEsol at 570 eV, and in HSE06 and DD-PBE0 at 510 eV. (The cutoffs are smooth, and the program's warnings quote their upper ends, 10% higher.) Another method may prefer another site, spin or path than r²SCAN's. DD-PBE0 is PBE0 with 1/ε∞ of exact exchange, here 0.27. A full shell with a wide gap was tested for a magnetic state only in r²SCAN. There is no spin–orbit coupling, and no thermal or zero-point term. A cell's highest filled and lowest empty Kohn–Sham levels are given where they lie at the guest, shifted for its images, which can put them outside the gap.", "cells": "The film is modelled by 5 periodic cells, with no surface, which were chosen from 12 for a low energy and a wide gap. Each was built from chosen groups, with no dangling bond, by Wooten, Winer and Weaire's bond switching on our own rough springs, at a chosen 2.3 g/cm³, so its chemistry is assumed, and a deposited film has more defects. The learned potential PET-MAD-S 1.6 then relaxed each, with or without a brief anneal, and kept whichever of 20 or more local disturbances lowered it, and r²SCAN+rVV10 relaxed it to zero stress. This record uses 3 of them. Once relaxed, the first has a threefold Si, a twofold B and two threefold C, and the second a twofold N.", "check_against_measurements": "We found no measured energy of solution or charge level to check these against. Ten ions' bonds in silica, two silicate glasses and As₂Se₃ were a mean of 3.7% from those in X-ray absorption, and mostly too long, which missed our mark of 3%. The measured ions have compensating charges nearby, which these lack, and six are in a glass of another composition.", "known_errors": "Cells scatter by a median 0.14 eV, and in 10 trials another seed's first search moved the stablest energy by a mean of 0.15 eV (each about 6% of a typical one), and at worst by 0.65 eV. In cells four times as large, 9 energies at charge +1 moved by a mean of 0.02 eV (about 1%), 16 at +2 by 0.10 eV (2%), and 10 at higher charges by 0.25 eV (5%), and at worst by 0.53 eV. About a tenth of charged sites have a potential that is centred away from the guest, and can be further off. VASP's r²SCAN, at the same structures, differed from 21 energies of solution by a mean of 0.04 eV (1.5%). A search twice as hard found a site over 0.1 eV lower for 16 of 81 charges, and ended that much higher for 3. Real films have rarer and deeper sites, and other defects, than a few small cells do, and their density may differ.", "film_alone": {"atoms_in_a_cell": {"Si": 28, "B": 24, "N": 54, "C": 8, "H": 10}, "density_g_per_cm3": 2.4, "r²SCAN_permittivity_at_Γ_as_a_median_of_three_cells": {"static": 6.78, "optical": 3.76}, "gap_at_Γ_eV": {"r²SCAN": 2.57, "r²SCAN+rVV10": 2.55, "PBEsol": 2.1, "HSE06": 3.32, "DD-PBE0": 4.23}, "flaws_summed_over_these_cells": {"Si with 3 bonds": 1, "Si with 5 bonds": 1, "B with 2 bonds": 1, "N with 4 bonds": 4, "C with 3 bonds": 2, "N with 2 bonds": 1, "B with 4 bonds": 2}}, "definitions": "An energy of solution is that of moving one atom from its own crystal (fcc Pt, relaxed in each semilocal method on a dense mesh), or from the vacuum, to the lowest site found in a cell. Any electrons go to or from the middle of that method's gap. A real contact sets another Fermi level, and each eV higher adds the charge × 1 eV, so a negative energy needn't mean that the metal dissolves. A charge is the whole cell's, and needn't be the guest's oxidation state. Its images are corrected by Kumagai and Oba's scheme. Charges from −1 to +4 were tried. A learned potential relaxed over 100 starts in a cell, in its voids and its bonds, and at each charge r²SCAN relaxed the lowest few and some others. In cell 2 r²SCAN also started from low sites found there for Pd. In cell 3 r²SCAN also started from low sites found there for Ni. The guest replaces no atom, so a slow reaction with the film could end lower. A charge has values only if r²SCAN leaves no loose electron, hole or spin in the film in at least half of the cells, though the film's own bonds may take up or give a pair of electrons. A level under 0 or over the gap lies in a band. Two of the film's atoms count as bonded up to 0.33 Å over their covalent radii's sum, unless both are Si, Ge, B or P and they share two or more N, O or C neighbours. A bond is listed as broken or made only if their distance also changes by over 0.5 Å, and a metal's contacts with metals, Si or Ge aren't listed.", "stablest_charge_at_mid-gap": {"r²SCAN": "0", "r²SCAN+rVV10": "0", "PBEsol": "0", "HSE06": "0", "DD-PBE0": "0"}, "its_mean_energy_of_solution_eV": {"from_its_crystal": {"r²SCAN": 0.23, "r²SCAN+rVV10": 0.23, "PBEsol": 0.14}, "from_the_free_atom": {"r²SCAN": -5.44, "r²SCAN+rVV10": -5.88, "PBEsol": -6.28, "HSE06": -4.87, "DD-PBE0": -4.82}}, "references'_moments_μB": {"the_free_atom": 2.0}, "mean_charge_levels_over_the_valence_edge_eV": {"r²SCAN": {"+4/+2": -0.36, "+2/0": 0.79, "0/−1": 1.72}, "r²SCAN+rVV10": {"+4/+2": -0.36, "+2/0": 0.78, "0/−1": 1.69}, "PBEsol": {"+4/+2": -0.43, "+2/0": 0.6, "0/−1": 1.56}, "HSE06": {"+4/+2": 0.18, "+2/0": 1.34, "0/−1": 2.41}, "DD-PBE0": {"+4/+2": 0.64, "+2/0": 1.81, "0/−1": 2.89}}, "methods_agree_on": {"the_stablest_charge": true, "the_sign_from_its_crystal": true, "the_sign_from_the_free_atom": true}, "by_charge": {"−1": {"mean_from_its_crystal_eV": {"r²SCAN+rVV10": 0.65, "PBEsol": 0.65}, "mean_from_the_free_atom_eV": {"r²SCAN": -5.0, "r²SCAN+rVV10": -5.46, "PBEsol": -5.76, "HSE06": -4.13, "DD-PBE0": -4.05}, "r²SCAN_lowest_sites": {"cell 1": {"from_its_crystal_eV": -0.32, "charge_correction_in_that_eV": 0.32, "film's_bonds_changed": {"broken": {"Si–N": 2, "B–C": 1}, "made": {"Si–N": 1, "B–B": 1, "B–N": 1, "C–N": 1}}, "neighbours_Å": "C 2.07, B 2.16, N 2.23, Si 2.35, Si 2.39", "guest's_Bader_charge_e": -0.7, "cell's_moment_μB": 1.0, "guest's_Hirshfeld_moment_μB": 0.19, "highest_filled_level": {"over_the_film's_valence_edge_eV": 1.94, "share_on_the_guest": 0.17}, "lowest_empty_level": {"over_the_film's_valence_edge_eV": 2.75, "share_on_the_guest": 0.18}}, "cell 2": {"from_its_crystal_eV": 0.57, "charge_correction_in_that_eV": 0.2, "film's_bonds_changed": {"broken": {"Si–N": 2, "B–N": 1}, "made": {"Si–N": 1, "Si–B": 1}}, "neighbours_Å": "N 2.04, N 2.08, B 2.24, N 2.41", "guest's_Bader_charge_e": 0.34, "cell's_moment_μB": 1.0, "guest's_Hirshfeld_moment_μB": 0.62, "highest_filled_level": {"over_the_film's_valence_edge_eV": 0.7, "share_on_the_guest": 0.34}, "lowest_empty_level": {"over_the_film's_valence_edge_eV": 1.78, "share_on_the_guest": 0.57}, "atoms_within_3.6_Å_of_the_guest_xyz": "N -0.75 -1.89 0.11; N 0.43 1.57 -1.31; B 0.95 2.03 -0.04; N 0.63 -0.01 2.33; H -1.24 1.70 -1.68; B -2.23 0.83 1.60; B 0.07 -2.88 -0.50; Si 1.47 0.80 -2.46; N 1.55 -2.62 -0.57; N -1.29 1.80 2.18; N 1.05 -0.88 -2.81; B 2.06 0.10 2.45; Si 2.85 1.48 0.33; H 0.08 -1.02 -3.09; Si -1.95 -2.37 1.20; N 0.41 3.20 0.79; Si 0.91 -1.71 2.73; N -2.22 1.58 -2.02; C -2.49 -0.78 2.34; Si -0.23 1.08 3.34; N -3.23 1.38 0.70"}, "cell 3": {"charge_correction_in_that_eV": 0.21, "film's_bonds_changed": {"broken": {"Si–N": 2}, "made": {"Si–N": 1, "B–N": 1}}, "neighbours_Å": "N 2.21, B 2.23, B 2.24, Si 2.28", "guest's_Bader_charge_e": -0.66, "cell's_moment_μB": 1.0, "guest's_Hirshfeld_moment_μB": 0.4, "highest_filled_level": {"over_the_film's_valence_edge_eV": 1.37, "share_on_the_guest": 0.3}, "lowest_empty_level": {"over_the_film's_valence_edge_eV": 2.38, "share_on_the_guest": 0.37}, "atoms_within_3.6_Å_of_the_guest_xyz": "N 0.59 0.02 2.13; B 0.78 2.07 0.32; B -0.90 1.02 -1.78; Si -2.21 -0.45 -0.27; H 1.61 -1.93 0.38; N -1.67 -0.29 -2.00; Si 2.27 0.03 1.47; N 0.09 2.36 1.59; N 2.45 -1.38 0.51; N -1.57 2.19 -1.21; B 0.48 1.43 2.55; C 2.40 1.66 0.59; N 0.24 1.47 -2.58; N -0.52 -2.56 1.77; B 1.13 2.37 -1.87; Si -0.13 -1.33 2.94; N 0.75 3.14 -0.74; H 0.69 0.78 -3.17; N -3.41 0.75 0.07; C -2.91 -1.95 0.60"}}}, "0": {"mean_from_its_crystal_eV": {"r²SCAN": 0.23, "r²SCAN+rVV10": 0.23, "PBEsol": 0.14}, "mean_from_the_free_atom_eV": {"r²SCAN": -5.44, "r²SCAN+rVV10": -5.88, "PBEsol": -6.28, "HSE06": -4.87, "DD-PBE0": -4.82}, "r²SCAN_lowest_sites": {"cell 1": {"from_its_crystal_eV": -0.95, "film's_bonds_changed": {"broken": {"Si–N": 1, "B–C": 2}, "made": {"Si–N": 1, "B–B": 1, "B–N": 1, "C–N": 1}}, "neighbours_Å": "C 2.05, B 2.21, N 2.23, Si 2.34, Si 2.56", "guest's_Bader_charge_e": -0.58, "cell's_moment_μB": 0, "atoms_within_3.6_Å_of_the_guest_xyz": "C 0.93 1.35 1.23; B -0.64 -2.01 0.65; N -0.89 -1.88 -0.81; Si -1.68 1.10 -1.20; Si 1.77 0.39 -1.80; N 1.60 -1.38 -1.83; Si -0.57 1.54 2.42; B 0.88 -2.69 1.02; N 2.20 -1.90 0.98; N 1.07 2.77 0.75; Si 0.46 -2.66 -1.53; Si 2.80 0.98 0.98; B -1.23 -1.00 2.78; N 2.91 1.16 -0.74; N -1.02 2.71 -1.50; N -1.81 0.35 2.72; Si -0.40 3.29 0.01; N -3.03 1.35 -0.09; N -1.45 2.70 1.30; C -1.63 -2.24 1.85; C -2.21 -0.08 -2.51; N 0.68 1.38 -2.99; Si -2.38 -1.72 -1.67"}, "cell 2": {"from_its_crystal_eV": 0.65, "film's_bonds_changed": {"broken": {"Si–N": 2, "B–C": 1, "B–N": 1}, "made": {"B–N": 3}}, "neighbours_Å": "N 2.05, N 2.17, Si 2.24", "guest's_Bader_charge_e": -0.43, "cell's_moment_μB": 0, "atoms_within_3.6_Å_of_the_guest_xyz": "N -1.67 -0.53 -1.05; N 1.57 1.33 0.69; Si 0.94 -1.22 -1.62; H 1.65 1.76 -0.24; Si -1.77 1.19 -1.31; H 0.35 -0.80 2.56; B 0.75 2.13 1.62; N -0.59 1.64 -2.51; N -2.23 2.19 0.00; N 0.81 -2.93 -1.34; N 0.19 -1.05 -3.21; C 2.71 -0.72 -1.91; B 3.08 1.18 1.04; B 0.67 2.24 -2.56; N 0.03 -0.58 3.50; B 2.54 0.80 -2.41; N 1.06 1.71 2.98"}, "cell 3": {"from_its_crystal_eV": 0.98, "film's_bonds_changed": {"broken": {"Si–N": 2}, "made": {"Si–N": 1, "B–N": 1}}, "neighbours_Å": "N 2.07, N 2.11, N 2.14, Si 2.26, B 2.31, B 2.38", "guest's_Bader_charge_e": -0.3, "cell's_moment_μB": 0, "atoms_within_3.6_Å_of_the_guest_xyz": "N 1.20 -0.79 1.49; N 1.01 1.54 1.03; N -0.82 1.15 -1.61; Si -1.54 -1.42 -0.84; B 1.81 1.41 -0.21; B -0.22 0.02 -2.37; B 1.32 0.60 2.05; Si -2.16 1.38 -0.49; N -2.81 -0.24 -0.60; N -0.92 -1.28 -2.54; N 1.56 2.36 -1.31; Si 2.94 -0.85 0.83; N 0.99 0.48 -3.01; N -1.89 2.52 0.84; Si 0.55 -2.21 2.35; C 3.22 0.80 0.01; B 1.87 1.46 -2.39; H 2.22 -2.64 -0.46"}}}, "+1": {"mean_from_its_crystal_eV": {"r²SCAN": 0.74, "r²SCAN+rVV10": 0.76, "PBEsol": 0.77}, "mean_from_the_free_atom_eV": {"r²SCAN": -4.92, "r²SCAN+rVV10": -5.35, "PBEsol": -5.65, "HSE06": -4.51, "DD-PBE0": -4.49}, "r²SCAN_lowest_sites": {"cell 1": {"from_its_crystal_eV": -0.81, "charge_correction_in_that_eV": 0.1, "film's_bonds_changed": {"broken": {"Si–N": 2, "B–C": 1}, "made": {"Si–N": 1, "B–N": 2, "C–N": 1}}, "neighbours_Å": "C 2.07, N 2.23, B 2.32, Si 2.37, Si 2.42", "guest's_Bader_charge_e": -0.6, "cell's_moment_μB": 1.0, "guest's_Hirshfeld_moment_μB": 0.19, "highest_filled_level": {"over_the_film's_valence_edge_eV": 0.89, "share_on_the_guest": 0.18}, "lowest_empty_level": {"over_the_film's_valence_edge_eV": 1.74, "share_on_the_guest": 0.18}, "atoms_within_3.6_Å_of_the_guest_xyz": "C 0.92 1.35 1.26; N -0.83 -1.85 -0.91; B -1.55 -1.70 0.33; Si -1.66 1.19 -1.21; Si 1.82 0.20 -1.58; N 1.69 -1.53 -1.74; Si -0.58 1.58 2.43; N 1.11 2.77 0.74; B -1.24 -0.93 2.69; Si 2.79 0.99 1.07; Si 0.51 -2.73 -1.51; N 2.22 -2.01 1.02; N 3.06 0.98 -0.62; N -0.95 2.75 -1.52; N -1.85 0.40 2.70; C -1.66 -2.21 1.82; Si -2.25 -1.52 -1.91; Si -0.37 3.30 0.01; N -3.00 1.46 -0.09; C -2.13 0.11 -2.58; N -3.04 -1.45 -0.22; N -1.43 2.76 1.32; B 1.16 -2.99 1.11"}, "cell 2": {"from_its_crystal_eV": 1.09, "charge_correction_in_that_eV": 0.19, "film's_bonds_changed": {"broken": {"Si–N": 2, "B–C": 1, "B–N": 1}, "made": {"B–N": 3}}, "neighbours_Å": "N 2.05, N 2.17, Si 2.24", "guest's_Bader_charge_e": -0.41, "cell's_moment_μB": 1.0, "atoms_within_3.6_Å_of_the_guest_xyz": "N -1.67 -0.53 -1.05; N 1.58 1.33 0.68; Si 0.93 -1.22 -1.63; H 1.65 1.76 -0.25; Si -1.77 1.18 -1.33; H 0.37 -0.82 2.57; B 0.76 2.12 1.62; N -0.60 1.65 -2.52; N -2.24 2.20 -0.01; N 0.80 -2.93 -1.33; C 2.70 -0.73 -1.91; N 0.18 -1.05 -3.22; B 3.08 1.19 1.03; B 0.66 2.24 -2.57; N 0.03 -0.58 3.50; B 2.53 0.79 -2.42; N 1.07 1.71 2.97"}, "cell 3": {"from_its_crystal_eV": 1.95, "charge_correction_in_that_eV": 0.16, "film's_bonds_changed": {"broken": {"B–N": 1, "B–C": 1}, "made": {"B–N": 1}}, "neighbours_Å": "N 2.06, N 2.13, B 2.15, C 2.26", "guest's_Bader_charge_e": 0.11, "cell's_moment_μB": 1.0, "guest's_Hirshfeld_moment_μB": 0.42, "highest_filled_level": {"over_the_film's_valence_edge_eV": 0.87, "share_on_the_guest": 0.35}, "atoms_within_3.6_Å_of_the_guest_xyz": "N -1.81 -0.99 -0.05; N 1.99 0.66 0.39; B -0.93 -1.56 -1.16; C 0.79 -1.48 1.51; B 1.79 -0.30 1.58; B -2.44 -0.20 -1.19; H 0.21 2.94 0.15; N -0.21 -2.76 -1.15; H 1.74 -0.99 -2.26; H -1.42 1.37 2.33; N -1.89 -1.18 -2.28; Si -2.06 -2.10 1.28; Si 3.15 0.40 -0.95; B -0.08 -2.07 2.70; B 1.58 -2.79 1.31; B -0.05 -3.50 0.07; N 2.54 -0.39 -2.38; Si 2.48 2.53 0.19; N -1.47 -1.57 2.82; N 1.06 3.39 0.49; N -1.94 2.21 2.05"}}}, "+2": {"mean_from_its_crystal_eV": {"r²SCAN": 1.22, "r²SCAN+rVV10": 1.22, "PBEsol": 1.03}, "mean_from_the_free_atom_eV": {"r²SCAN": -4.45, "r²SCAN+rVV10": -4.89, "PBEsol": -5.38, "HSE06": -4.23, "DD-PBE0": -4.21}, "r²SCAN_lowest_sites": {"cell 1": {"from_its_crystal_eV": -0.44, "charge_correction_in_that_eV": 0.68, "film's_bonds_changed": {"broken": {"Si–N": 2, "B–C": 1}, "made": {"Si–N": 1, "B–N": 2, "C–N": 1}}, "neighbours_Å": "C 2.03, N 2.33, Si 2.39, Si 2.41", "guest's_Bader_charge_e": -0.6, "cell's_moment_μB": 0, "atoms_within_3.6_Å_of_the_guest_xyz": "C 0.88 1.34 1.24; N -0.92 -1.93 -0.91; Si 1.79 0.14 -1.58; Si -1.72 1.17 -1.21; B -1.71 -1.90 0.27; N 1.61 -1.56 -1.73; Si -0.63 1.57 2.44; N 1.05 2.76 0.76; Si 2.76 0.97 1.08; B -1.28 -0.96 2.69; N 2.18 -2.04 1.03; N 2.98 0.96 -0.63; Si 0.43 -2.78 -1.50; N -1.89 0.37 2.65; N -1.00 2.72 -1.51; Si -0.43 3.29 0.02; C -1.70 -2.24 1.79; N -3.04 1.40 -0.07; C -2.18 0.08 -2.57; N -1.49 2.73 1.31; Si -2.31 -1.57 -1.95; B 1.12 -3.02 1.11; N -3.12 -1.53 -0.24; N 0.03 1.19 -3.36"}, "cell 2": {"from_its_crystal_eV": 1.82, "charge_correction_in_that_eV": 0.54, "film's_bonds_changed": {"broken": {"Si–N": 2, "B–C": 1, "B–N": 1}, "made": {"B–N": 2, "C–N": 1}}, "neighbours_Å": "N 2.04, N 2.16, Si 2.24", "guest's_Bader_charge_e": -0.39, "cell's_moment_μB": 0, "highest_filled_level": {"over_the_film's_valence_edge_eV": -0.98, "share_on_the_guest": 0.32}, "atoms_within_3.6_Å_of_the_guest_xyz": "N -1.65 -0.55 -1.07; N 1.57 1.32 0.68; Si 0.93 -1.27 -1.59; H 1.63 1.77 -0.23; Si -1.77 1.16 -1.38; B 0.73 2.07 1.64; H 0.35 -0.88 2.59; N -0.60 1.63 -2.57; N -2.22 2.18 -0.08; N 0.78 -2.98 -1.27; C 2.71 -0.79 -1.86; N 0.20 -1.10 -3.21; B 0.68 2.20 -2.55; B 3.07 1.14 1.05; B 2.54 0.73 -2.39; N 1.05 1.65 2.99; N 0.02 -0.64 3.52"}, "cell 3": {"from_its_crystal_eV": 2.27, "charge_correction_in_that_eV": 0.81, "film's_bonds_changed": {"broken": {"B–N": 1, "B–C": 1}, "made": {"B–N": 1}}, "neighbours_Å": "N 2.06, C 2.10, N 2.11, B 2.24, B 2.38", "guest's_Bader_charge_e": 0.33, "cell's_moment_μB": 0, "lowest_empty_level": {"over_the_film's_valence_edge_eV": 0.68, "share_on_the_guest": 0.37}, "atoms_within_3.6_Å_of_the_guest_xyz": "N -1.83 -0.95 -0.13; C 0.79 -1.38 1.37; N 1.96 0.72 0.32; B -1.02 -1.55 -1.25; B 1.82 -0.23 1.51; B -2.51 -0.16 -1.26; N -0.27 -2.71 -1.26; H 0.15 3.02 0.08; H -1.47 1.45 2.26; H 1.76 -0.99 -2.37; Si -2.14 -2.05 1.20; N -1.95 -1.12 -2.35; B -0.14 -2.00 2.59; Si 3.12 0.46 -1.04; B 1.52 -2.75 1.13; N -1.51 -1.49 2.71; B -0.12 -3.46 -0.05; N 2.50 -0.31 -2.47; Si 2.46 2.61 0.11"}}}, "+4": {"mean_from_its_crystal_eV": {"r²SCAN": 4.51, "r²SCAN+rVV10": 4.49, "PBEsol": 4.0}, "mean_from_the_free_atom_eV": {"r²SCAN": -1.16, "r²SCAN+rVV10": -1.62, "PBEsol": -2.42, "HSE06": -1.26, "DD-PBE0": -1.26}, "r²SCAN_lowest_sites": {"cell 1": {"from_its_crystal_eV": 4.23, "charge_correction_in_that_eV": 2.91, "film's_bonds_changed": {"broken": {"Si–N": 2, "Si–C": 1, "B–C": 1}, "made": {"Si–N": 2, "B–N": 2, "C–N": 1}}, "neighbours_Å": "C 1.93, N 2.29, Si 2.42, Si 2.45", "guest's_Bader_charge_e": -0.4, "cell's_moment_μB": 0, "lowest_empty_level": {"over_the_film's_valence_edge_eV": -0.61, "share_on_the_guest": 0.18}, "atoms_within_3.6_Å_of_the_guest_xyz": "C 1.07 1.35 0.87; N -0.95 -1.90 -0.86; Si 1.81 0.10 -1.60; Si -1.81 1.14 -1.19; B -1.79 -1.96 0.29; N 1.55 -1.57 -1.71; N 0.91 2.65 0.92; N 2.12 -2.06 1.04; B -1.33 -0.97 2.69; Si 0.37 -2.80 -1.48; Si 2.90 0.90 1.04; N 3.02 0.90 -0.66; N -1.07 2.71 -1.42; Si -0.60 3.25 0.14; C -2.24 0.05 -2.54; C -1.76 -2.26 1.81; N -2.02 0.32 2.72; N -3.14 1.33 -0.07; B 1.05 -3.05 1.12; Si -2.36 -1.60 -1.91; N -1.69 2.72 1.38; N -0.06 1.20 -3.35; N -3.17 -1.60 -0.23"}, "cell 2": {"from_its_crystal_eV": 3.09, "charge_correction_in_that_eV": 2.5, "film's_bonds_changed": {"broken": {"Si–N": 2, "Si–C": 3, "B–N": 1, "B–C": 1}, "made": {"Si–N": 5, "B–C": 1, "B–N": 1, "C–N": 1, "C–C": 1}}, "neighbours_Å": "N 2.02, B 2.08, N 2.10", "guest's_Bader_charge_e": 0.03, "cell's_moment_μB": 0, "atoms_within_3.6_Å_of_the_guest_xyz": "N 0.16 -1.87 0.72; B 1.24 1.48 0.75; N -0.75 1.66 -1.06; H -0.20 2.50 -0.86; Si -2.14 1.69 0.05; N 2.47 1.25 0.09; N -2.13 1.07 1.69; B -1.19 0.44 2.70; Si -1.18 -2.15 1.76; B 1.17 -2.85 0.31; Si 2.82 0.33 -1.38; N 2.33 -1.23 -1.88; N 1.19 2.67 1.63; H 1.78 -1.25 -2.73; N -0.21 1.29 3.26; Si -1.41 1.84 -2.68"}, "cell 3": {"from_its_crystal_eV": 6.21, "charge_correction_in_that_eV": 2.76, "film's_bonds_changed": {"broken": {"B–N": 1, "B–C": 1}, "made": {"B–N": 1, "N–N": 1}}, "neighbours_Å": "N 2.05, C 2.08, N 2.14, B 2.24, B 2.34", "guest's_Bader_charge_e": 0.38, "cell's_moment_μB": 0, "lowest_empty_level": {"over_the_film's_valence_edge_eV": -0.16, "share_on_the_guest": 0.38}, "atoms_within_3.6_Å_of_the_guest_xyz": "N -1.79 -0.98 -0.13; C 0.80 -1.37 1.35; N 1.98 0.74 0.30; B -0.97 -1.59 -1.25; B 1.81 -0.19 1.47; B -2.48 -0.21 -1.27; H -1.39 1.40 2.25; N -0.22 -2.74 -1.25; H 1.64 -0.92 -2.40; H 0.19 3.11 -0.01; Si -2.10 -2.08 1.19; N -1.89 -1.15 -2.35; B -0.12 -2.02 2.58; B 1.59 -2.69 1.14; Si 3.14 0.44 -1.07; N -1.49 -1.53 2.72; B -0.05 -3.47 -0.03; N 2.47 -0.35 -2.47; N -1.91 2.23 1.96; Si 2.47 2.59 0.07"}}}}, "charges_with_no_value": {"+3": "In r²SCAN a hole lies in the film, or in a new bond between its anions, in most or all of the cells."}, "doubts": ["Some of these results are doubtful; see the notes after them."], "notes_on_the_results": {"doubts": ["At charge −1 in cell 1, the guest binds to or undoes a flaw of the cell's own (B with 2 bonds, C with 3 bonds, N with 4 bonds, Si with 3 bonds, Si with 5 bonds), which may hold some of the charge, and may be rarer in a real film.", "At charge −1 in cell 2, the guest binds to or undoes a flaw of the cell's own (N with 4 bonds), which may hold some of the charge, and may be rarer in a real film.", "At charge −1 in cell 2, a site that was lower only by the film's own settling was passed over.", "At charge −1 in cell 3, the guest binds to or undoes a flaw of the cell's own (N with 4 bonds), which may hold some of the charge, and may be rarer in a real film.", "At charge −1, the cells' sites rank quite differently in PBEsol, HSE06 and DD-PBE0 than in r²SCAN, so the mean there is probably too high, and its levels unsure.", "At charge 0 in cell 1, the guest binds to or undoes a flaw of the cell's own (C with 3 bonds, Si with 3 bonds), which may hold some of the charge, and may be rarer in a real film.", "At charge 0 in cell 2, the guest binds to or undoes a flaw of the cell's own (N with 2 bonds), which may hold some of the charge, and may be rarer in a real film.", "At charge 0 in cell 2, the film ends 2.09 eV lower in r²SCAN once the guest is taken out again, and that gain isn't counted.", "At charge 0 in cell 3, the guest binds to or undoes a flaw of the cell's own (N with 4 bonds), which may hold some of the charge, and may be rarer in a real film.", "At charge +1 in cell 1, the guest binds to or undoes a flaw of the cell's own (B with 2 bonds, C with 3 bonds, N with 4 bonds, Si with 3 bonds, Si with 5 bonds), which may hold some of the charge, and may be rarer in a real film.", "At charge +1 in cell 2, in PBEsol, a hole lies in the film, or in a new bond between its anions.", "At charge +1 in cell 2, in r²SCAN, r²SCAN+rVV10, HSE06 and DD-PBE0, much of the spin lies in the film, away from the guest.", "At charge +1 in cell 2, the guest binds to or undoes a flaw of the cell's own (N with 2 bonds), which may hold some of the charge, and may be rarer in a real film.", "At charge +1 in cell 2, the film ends 2.09 eV lower in r²SCAN once the guest is taken out again, and that gain isn't counted.", "At charge +1 in cell 3, the guest binds to or undoes a flaw of the cell's own (B with 4 bonds), which may hold some of the charge, and may be rarer in a real film.", "At charge +1, the cells' sites rank quite differently in PBEsol than in r²SCAN, so the mean there is probably too high, and its levels unsure.", "At charge +2 in cell 1, the guest binds to or undoes a flaw of the cell's own (B with 2 bonds, C with 3 bonds, Si with 3 bonds), which may hold some of the charge, and may be rarer in a real film.", "At charge +2 in cell 2, the guest binds to or undoes a flaw of the cell's own (N with 2 bonds, N with 4 bonds), which may hold some of the charge, and may be rarer in a real film.", "At charge +2 in cell 2, the film is close to its structure at another charge, which ends 2.09 eV lower in r²SCAN once the guest is taken out, and that gain isn't counted here either.", "At charge +2 in cell 3, the guest binds to or undoes a flaw of the cell's own (B with 4 bonds), which may hold some of the charge, and may be rarer in a real film.", "At charge +4 in cell 1, the guest binds to or undoes a flaw of the cell's own (B with 2 bonds, C with 3 bonds, Si with 3 bonds), which may hold some of the charge, and may be rarer in a real film.", "At charge +4 in cell 2, the guest binds to or undoes a flaw of the cell's own (N with 2 bonds), which may hold some of the charge, and may be rarer in a real film.", "At charge +4 in cell 3, in r²SCAN, r²SCAN+rVV10, PBEsol, HSE06 and DD-PBE0, a hole lies in the film, or in a new bond between its anions.", "At charge +4 in cell 3, the guest binds to or undoes a flaw of the cell's own (B with 4 bonds), which may hold some of the charge, and may be rarer in a real film."]}, "run_times": ["the guest's starting places, by geometry alone, 3 runs: 11 to 15 s each on 4 vCPUs (AMD EPYC 9755).", "relaxations with a learned potential, and not DFT, 36 runs (125 atoms): 6 to 37 s each on one shared H100.", "relaxations at each charge, in r²SCAN at the searches' cutoff, in our DFT code, 3 runs (125 atoms): 166 to 252 s each on one H100.", "relaxations at each charge, in r²SCAN at the searches' cutoff, in our DFT code, 12 runs (125 atoms): 84 to 1,285 s each on 4 vCPUs (AMD EPYC 9755).", "single points in r²SCAN, then r²SCAN+rVV10, then PBEsol, with the search for lower states, in our DFT code, 18 runs (124 to 125 atoms): 41 to 294 s each on 8 vCPUs (AMD EPYC, AMD EPYC 9755).", "single points in HSE06, then DD-PBE0, with the search for lower states, in our DFT code, 3 runs (124 atoms): 13 to 15 s each on one H200.", "relaxations of the film with the guest taken out, in r²SCAN at the searches' cutoff, in our DFT code, 6 runs (124 atoms): 55 to 605 s each on 4 vCPUs (AMD EPYC, AMD EPYC 9755).", "single points in r²SCAN, with the search for lower states, in our DFT code, 6 runs (124 atoms): 51 to 419 s each on 8 vCPUs (AMD EPYC 9755).", "single points in HSE06, then DD-PBE0, with the search for lower states, in our DFT code, 15 runs (125 atoms): 24 to 43 s each on one H100.", "the free atom in r²SCAN, in our DFT code (1 atoms): 597 s on 8 vCPUs (Intel Xeon).", "the free atom in r²SCAN+rVV10, in our DFT code (1 atoms): 1,055 s on 8 vCPUs (Intel Xeon).", "the free atom in PBEsol, in our DFT code (1 atoms): 42 s on 8 vCPUs (AMD EPYC).", "the free atom in HSE06, in our DFT code (1 atoms): 280 s on 8 vCPUs (Intel Xeon).", "the free atom in DD-PBE0, in our DFT code (1 atoms): 128 s on 8 vCPUs (AMD EPYC 9755).", "the guest's own crystal, relaxed in r²SCAN, in our DFT code (1 atoms): 18 s on 8 vCPUs (Intel Xeon).", "the guest's own crystal, relaxed in r²SCAN+rVV10, in our DFT code (1 atoms): 19 s on 8 vCPUs (Intel Xeon).", "the guest's own crystal, relaxed in PBEsol, in our DFT code (1 atoms): 13 s on 8 vCPUs (Intel Xeon)."]}